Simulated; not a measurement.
{"formula": "CsK2AlAs2", "space_group": "Ibam", "property": "spin–orbit splittings at the band edges", "method": {"name": "r²SCAN with spin–orbit coupling", "program": "dft", "known_error": "In our tests on 11 semiconductors with no atom heavier than tellurium, r²SCAN's split-off energies were typically 5% under the measured ones (in Carrier and Wei, arXiv:cond-mat/0403409), while its gaps are usually too narrow, and its spin splittings have had only one test against measurement (Sakano et al., arXiv:1205.3005)."}, "notes": ["The bands, and so the gap, were made self-consistent with spin–orbit coupling, with no atom moved.", "The crystal has an inversion, which with time reversal keeps every level twofold, so no band's spins are split."], "caution": "The crystal's structure or ground state is in some doubt; see the notes after the results.", "values": {"r²SCAN_gap_without_the_coupling_eV": 0.88, "r²SCAN_gap_with_the_coupling_eV": 0.88, "valence_top_at": "Γ", "conduction_bottom_at": "Γ", "valence_spin_splitting_meV": 0, "valence_spin_splitting_coefficient_α_eV_Å": 0, "conduction_spin_splitting_meV": 0, "conduction_spin_splitting_coefficient_α_eV_Å": 0}, "structure": {"cell": {"a": 8.656, "b": 13.596, "c": 6.793}, "sites": [["Cs", "4a", 0, 0, 0.25], ["K", "8j", 0.1846, 0.3179, 0], ["Al", "4b", 0.5, 0, 0.25], ["As", "8j", 0.1635, 0.5926, 0]], "relaxed_in": "r²SCAN+rVV10", "starting_structure": "a calculated one from the Alexandria database"}, "ground_state": {"method": "r²SCAN+rVV10", "program": "dft", "energy_above_hull_meV_per_atom": 52, "magnetic_order": "none"}, "notes_on_the_results": {"notes": ["Without the coupling, neither edge is a threefold level that lies clear of the other bands, so no split-off energy is given.", "The remaining notes are on the crystal's structure and ground state.", "At its size, the gap in r²SCAN+rVV10 is typically 20 to 40% too narrow, by our tests, and can be under half the real one."]}, "run_times": {"this_property": ["r²SCAN single point, 2 runs (12 atoms): 8 s (24 k-points) and 21 s (120 k-points) on 4 vCPUs (Intel Xeon).", "r²SCAN single point with band energies (12 atoms, 72 k-points, bands at 76 k-points): 8 s on 16 vCPUs (AMD EPYC).", "r²SCAN single point with band energies (12 atoms, 72 k-points, bands at 4 k-points): 15 s on 4 vCPUs (Intel Xeon).", "r²SCAN+SOC single point with band energies (12 atoms, 48 k-points, with a search for the band edges over many further k-points): 20 s on 16 vCPUs (Intel Xeon).", "Together these used 10 vCPU-minutes."]}}